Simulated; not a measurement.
{"formula": "Ba7H12At2", "space_group": "P-6", "property": "effective masses", "method": {"name": "r²SCAN without spin–orbit coupling or phonons, as the bare bands' conductivity masses, averaged over each edge's carriers at 300 K", "program": "The DFT code and BoltzTraP2 26.3.1", "known_error": "Without spin–orbit coupling, masses in compounds of Tl, Pb, Bi, Po or At can be far off, and in our tests on two lead chalcogenides were about four times the measured ones or more."}, "notes": ["A carrier's mass is the harmonic mean over directions.", "The distance to the next band is the least at one k-point, among the states within 0.1 eV of the edge.", "Spin–orbit coupling on its heavy atoms can change the masses markedly.", "Spin–orbit coupling splits a degenerate valence top, and can make the holes' density-of-states mass lighter.", "Coordinates of k are in the reciprocal axes of the conventional cell.", "The remaining notes are on the crystal's structure and ground state.", "Nearly all the compounds of At from which the hull is built are copies of like elements' compounds, so a missing competing phase is likelier than usual.", "Spin–orbit coupling, left out unless a result names it, is strong in At. In our r²SCAN tests it raised four astatides' formation energies by 0.2 eV per At atom, lowered KAtF₄'s by as much, and narrowed the astatides' gaps by up to 0.9 eV.", "The gap in r²SCAN is typically 20 to 30% too narrow, by our tests.", "With spin–orbit coupling a gap in r²SCAN is usually too narrow, so it needn't be nearer the real one than the gap without."], "structure": {"cell": {"a": 10.856, "c": 4.454}, "sites": [["Ba", "1a", 0, 0, 0], ["Ba", "3j", 0.3987, 0.0847, 0], ["Ba", "3k", 0.095, 0.7142, 0.5], ["H", "3j", 0.1299, 0.2718, 0], ["H", "3j", 0.4228, 0.3559, 0], ["H", "3k", 0.0546, 0.4415, 0.5], ["H", "3k", 0.208, 0.0929, 0.5], ["At", "1c", "1/3", "2/3", 0], ["At", "1f", "2/3", "1/3", 0.5]], "relaxed_in": "r²SCAN", "starting_structure": "a guess, made by putting other elements into another crystal's structure, with its cell estimated from like compounds, by learned potentials and a fit to DFT's volumes"}, "values": {"electron_mass_mₑ": 1.6, "electron_masses_by_direction_mₑ": {"in the ab plane": 2.3, "along c": 1.0}, "electron_density_of_states_mass_mₑ": 3.6, "effective_density_of_conduction_states_at_300_K_per_cm3": 1.7e+20, "conduction_bottom_at": "near k = (0.31, 0.31, 0.33)", "distance_to_the_next_conduction_band_eV": 0.06, "hole_mass_mₑ": 1.6, "hole_masses_by_direction_mₑ": {"in the ab plane": 3.5, "along c": 0.77}, "hole_density_of_states_mass_mₑ": 3.4, "effective_density_of_valence_states_at_300_K_per_cm3": 1.6e+20, "valence_top_at": "Γ", "distance_to_the_next_valence_band_eV": 0.0}, "ground_state": {"method": "r²SCAN", "program": "dft", "energy_above_hull_meV_per_atom": 11, "magnetic_order": "none"}, "notes_on_the_results": {"notes": ["Two bands meet at the valence top, to within 5 meV."]}, "run_times": {"this_property": ["r²SCAN single point with band energies, 5 runs (21 atoms, 45 k-points): from 24 s (bands at 20 k-points) to 2.6 min (bands at 320 k-points) on 16 vCPUs, summing to 7.0 min.", "r²SCAN single point with band energies (21 atoms, 45 k-points, bands at 1 k-point): 31 s on 4 vCPUs (Intel Xeon).", "BoltzTraP2, band interpolation and Boltzmann transport (21 atoms, 9 bands, 375 irreducible k-points): 6 s on 4 vCPUs (AMD EPYC).", "Together these used 1.9 vCPU-hours."]}}